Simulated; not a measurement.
{"formula": "In7AlP8", "space_group": "F-43m", "property": "point defect", "of": {"defect": "interstitial H"}, "method": {"name": "r²SCAN+rVV10 supercell at one k-point, searched from several starting structures in PBEsol, corrected for its size, and set against HSE06's band edges", "program": "VASP 6.6.1, with our DFT code for the band edges and the permittivity, and pydefect 0.10.1 for the correction", "known_error": "Hydrogen's levels were 0.07 eV from measured ones on average in eight semiconductors; formation energies were 0.5 eV off for Schottky and Frenkel pairs, nearly all in halides, and a like calculation of neutral oxygen vacancies was 0.8 eV off."}, "notes": ["Charges from +1 to −1 were calculated, in a supercell of 64 atoms whose images lie 11.7 Å apart. There, at one mean-value k-point, away from Γ, VASP relaxed 13 defect structures with PBEsol, and then, with r²SCAN+rVV10, the best at each charge that the defect held. A relaxation stops, often at its first step in the second functional, once it is predicted to gain under 4 meV more in the first or 8 meV in the second, and that gain is counted. One that runs out of steps may have up to 50 meV left. The size correction (after Kumagai and Oba) uses a static permittivity of 12.0.", "H₂ is taken as no richer than at 1000 K and 1 bar, and all else is at 0 K.", "Only its likeliest places were calculated, so a lower one may have been missed. Only the nearest neighbours are listed, so longer bonds may be left out.", "The remaining notes are on the crystal's structure and ground state.", "The gap in r²SCAN+rVV10 is typically 20 to 30% too narrow, by our tests."], "caution": "Some of these results are doubtful; see the notes after them.", "values": {"host_band_gap_eV": 1.7, "stable_charges": [1, -1], "transition_levels": [{"charges": "+1/-1", "above_valence_band_eV": 1.14, "below_conduction_band_eV": 0.56}], "formation_energy_with_fermi_level_at_valence_band_top_eV": {"+1": 0.82, "-1": 3.09}, "formation_energy_with_fermi_level_in_mid_gap_eV": 1.67, "growth_for_these_energies": {"favours_the_defect": "most", "chemical_potentials_from_elements_at_0_K_eV": {"H": -0.71}, "in_equilibrium_with": ["H₂ gas at 1000 K and 1 bar"]}}, "structure": {"cell": {"a": 11.663}, "sites": [["In", "4a", 0, 0, 0], ["In", "24g", 0.0006, 0.25, 0.25], ["Al", "4b", 0.5, 0.5, 0.5], ["P", "16e", 0.3806, 0.3806, 0.3806], ["P", "16e", 0.875, 0.875, 0.875]], "relaxed_in": "r²SCAN+rVV10", "starting_structure": "an ordered model of a disordered alloy, made by putting other elements into a structure from the Materials Project or the Crystallography Open Database and relaxing it with the learned potential PET-OMat"}, "ground_state": {"method": "r²SCAN+rVV10", "program": "our DFT code", "energy_above_hull_meV_per_atom": 9, "magnetic_order": "none"}, "notes_on_the_results": {"notes": ["Aligned by the mean electrostatic potential, HSE06's valence-band top lies 0.24 eV below r²SCAN+rVV10's, and its conduction-band bottom 0.11 eV above r²SCAN+rVV10's, whose gap is 1.35 eV with the supercell's settings. Unless it is said below, a deep level stays put while those edges move, so its depth changes by that edge's shift.", "The level (+1/−1) takes more than one electron at once (negative U), and there the charge 0 lies 0.46 eV higher with its electron self-trapped (and its self-interaction taken out).", "At a charge of +1, it has 1 P at 1.44 Å. At a charge of −1, it has 1 Al at 1.68 Å.", "These further numbers aren't settled. The distortion that traps the electron costs 0.38 eV, so that its light would peak at 1.22 eV.", "With the Fermi level at the valence-band top, the formation energy is 2.42 eV at a charge of 0. By these runs that charge is never stable."]}, "run_times": {"this_property": ["Our DFT code, r²SCAN single point, 2 runs (16 atoms): 6 s (3×3×3 k-mesh) and 10 s (5×5×5 k-mesh) on 4 vCPUs (AMD EPYC).", "Our DFT code, r²SCAN single point with band energies, 3 runs (16 atoms): from 11 s (3×3×3 k-mesh, bands at 2 k-points) to 17 s (4×4×4 k-mesh, bands at 4 k-points) on 4 vCPUs (AMD EPYC), summing to 42 s.", "Our DFT code, HSE06 single point (16 atoms, 4×4×4 k-mesh): 47 s on 16 vCPUs (AMD EPYC).", "Our DFT code, r²SCAN DFPT Γ-point phonons, permittivity and Born charges with their ground state (16 atoms, 4×4×4 k-mesh, 4×4×4 k-mesh for the density and further k-points of its own for the field's response): 74 s on 16 vCPUs (AMD EPYC).", "pydefect, finite-size charge corrections, 17 runs: 2 to 3 s each on 4 vCPUs, summing to 35 s.", "Its runs, timed or not, include those on the perfect crystal, and any on an element, but not those behind its hull of competing phases."]}}